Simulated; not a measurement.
{"material": "amorphous SiO₂/largely crystalline HfO₂ with an oxide layer of Eu", "family": "dipole layers between amorphous silica and largely crystalline hafnia", "design": {"dopant": "Eu", "codopant": null, "share": 50}, "added_cations_1e14_per_cm2": {"Eu": 7.26}, "method": "Learned potentials made this structure. NEP89 quenched the two films, and PET-MAD relaxed them, and then, with every mass set to 25 u, melted the middle of the stack at 5000 K, held it at 3200 K for 4.5 ps, cooled it to 1400 K in 9 ps and then to 100 K, and relaxed it. r²SCAN in VASP at 420 eV (PAW, Γ point, dipole correction) then relaxed it for up to 12 steps, towards 0.12 eV/Å. Atoms tagged 0 stayed where the potentials put them, and those tagged 2 moved as one body. A threshold shift is the vacuum step of a blank, which is the same stack with a layer of HfO₂, less this stack's. The learned potential is poor for open 4f shells, so it melted Y in place of Eu, and only the DFT relaxation tells the two apart. There Eu is trivalent, with its 4f electrons held in the core, so their levels are left out of the gap. Our DFT code has no PAW file of Eu, Gd or Yb with 4f in the core, so VASP calculated these cells. The undoped ones are our DFT code's.", "check_against_measurements": "This method missed its check: for six elements, differences between mean shifts were 0.32 V off, where 0.25 was allowed and predicting no change gives 0.44. That supports a large change's direction, and not its size. The other quantities are unchecked. No measured shift was compared for Eu.", "limits": "There is no silicon channel, gate metal or fixed charge, and the layer was put at the interface by hand. The potentials have no explicit long-range electrostatics. PET-MAD's energies favour large dipoles more than r²SCAN's do, so it probably exaggerates differences between layers. The slab's free faces can set its gap. The melt's height is fixed by an assumed volume for each oxide, which the added thickness mostly repeats.", "note": "This is one small glass. Its step scatters from glass to glass by 0.6 to 1.2 V, depending on the layer, so only the mean of many is a prediction. A state's shares are of its weight inside VASP's PAW spheres, and another division would give other shares.", "zero_of_the_shifts": "The blank only adds HfO₂ to HfO₂, which should shift nothing, yet its vacuum step lies 0.26 ± 0.05 V from that of the stack with no layer, for an unknown cause. So the zero of these shifts is unsure by about that much, and those from the blank were mostly more negative than the measured ones.", "threshold_shift_of_all_cells_V": {"mean": -0.406, "standard_error": 0.071, "cells": 128, "mean_from_the_stack_with_no_layer": -0.141}, "r2SCAN": {"vacuum_step_hafnia_less_silica_eV": -0.565, "slab_gap_eV": 4.041, "highest_filled_state_shares": {"O": 0.95, "Si": 0.0, "Hf": 0.05, "Eu": 0.0}, "lowest_empty_state_shares": {"O": 0.27, "Si": 0.11, "Hf": 0.05, "Eu": 0.57}, "threshold_shift_V": -1.26, "largest_force_left_eV_per_angstrom": 0.786, "dopants": {"Eu": {"effective_coordination_number": 5.06, "oxygen_bond_angstrom": 2.3, "share_of_its_oxygens_on_Si": 0.48, "share_of_its_oxygens_on_Hf": 0.48}}, "Si_O_Si_bridges": 42, "oxygens_on_one_Si": 12, "O_O_bonds": 0}, "structure_from_the_learned_potentials": {"cell_angstrom": [10.5, 10.5, 29.0], "elements": "O Si O O O O O O Si Si O O O Si O O O Si O O Si O O O Si Si O Si Si Si Si O O O O O O Si Si O Si O Si O O O O O Si Si O O O Si O O O Si O O Si O Si O O Si Si O O O O O Hf O O O Hf O O O O O O O O O Hf O Hf O O O O O O O Hf O O O O O Hf O Hf O O O Hf O Hf Hf Hf O O O Hf O Hf Hf O O O Hf Hf O Hf O Hf O O Hf O O O Hf O Hf Hf Hf O Hf O O O Eu O O O O O O Eu O O Eu O O Eu Eu O Eu Eu Eu", "tags": "11000011000111110101000110110001100010001001010111000100100101010110100021211122221122221212212211122111121222221212111121122122212211111212211111111111111111111111", "positions_angstrom": [[7.49, 4.544, 11.869], [0.797, 1.244, 9.25], [7.84, 9.416, 5.594], [8.157, 5.403, 7.383], [1.144, 0.239, 5.841], [3.814, 4.537, 5.581], [6.818, 9.028, 10.415], [6.918, 0.933, 9.539], [5.002, 1.686, 6.116], [2.759, 5.348, 6.544], [5.724, 2.92, 5.371], [3.228, 2.897, 13.871], [4.553, 10.26, 9.884], [3.745, 1.024, 10.537], [8.574, 9.03, 12.438], [5.998, 8.299, 12.751], [7.448, 3.324, 8.892], [8.941, 5.094, 11.353], [1.737, 1.59, 7.963], [3.609, 1.029, 12.17], [8.158, 5.497, 5.756], [0.932, 2.723, 5.643], [3.029, 6.828, 5.962], [9.165, 5.051, 9.748], [9.744, 8.117, 11.691], [9.995, 9.21, 8.646], [9.902, 8.583, 10.138], [10.359, 2.639, 11.817], [6.322, 9.556, 6.16], [4.019, 7.942, 6.578], [8.679, 4.283, 8.434], [5.245, 5.706, 9.956], [9.0, 6.65, 11.794], [1.177, 5.092, 6.443], [6.14, 9.698, 7.778], [0.122, 8.522, 5.598], [1.223, 2.183, 12.504], [4.744, 5.787, 8.44], [5.435, 4.437, 5.825], [9.903, 0.354, 8.696], [5.545, 8.322, 14.428], [5.652, 0.36, 5.5], [0.051, 3.935, 6.221], [4.588, 0.289, 17.985], [9.838, 3.474, 7.615], [4.811, 2.326, 10.112], [8.956, 8.503, 7.634], [2.149, 0.815, 10.142], [2.494, 1.569, 13.278], [6.159, 2.273, 9.048], [4.578, 7.365, 8.015], [5.369, 8.294, 5.746], [9.338, 4.465, 5.267], [7.015, 9.415, 12.018], [8.583, 6.984, 5.356], [2.973, 9.179, 6.488], [0.038, 2.322, 10.205], [1.333, 9.26, 6.445], [5.412, 1.902, 7.662], [10.19, 4.275, 11.995], [9.041, 8.372, 6.012], [6.635, 0.391, 12.446], [1.845, 1.586, 6.343], [3.628, 4.972, 15.402], [5.596, 4.886, 7.387], [3.842, 4.378, 13.914], [6.092, 10.04, 9.363], [3.397, 1.702, 5.934], [0.608, 8.081, 12.517], [3.217, 5.222, 8.127], [0.969, 8.95, 8.001], [6.674, 5.241, 5.126], [6.678, 7.756, 23.447], [1.83, 0.424, 17.799], [0.134, 6.017, 23.821], [1.55, 2.54, 19.58], [8.466, 9.44, 18.314], [0.898, 2.674, 16.268], [2.576, 9.513, 23.868], [5.381, 9.505, 23.817], [2.894, 4.258, 22.044], [0.175, 4.269, 21.857], [4.313, 9.544, 20.224], [9.574, 2.501, 20.245], [2.576, 6.008, 23.862], [8.15, 0.759, 22.056], [6.676, 0.756, 23.444], [7.822, 9.51, 23.874], [0.505, 4.295, 19.774], [0.181, 0.76, 21.86], [7.21, 7.77, 18.094], [0.126, 2.521, 23.811], [2.9, 0.758, 22.053], [4.36, 2.478, 20.073], [5.431, 7.75, 21.859], [8.153, 7.763, 22.063], [5.869, 0.905, 16.276], [1.69, 4.723, 17.946], [9.664, 0.904, 18.194], [5.424, 4.255, 21.851], [2.57, 2.512, 23.863], [9.587, 9.52, 20.083], [0.522, 0.792, 19.717], [1.624, 6.037, 20.09], [3.099, 9.434, 18.566], [0.183, 7.774, 21.868], [7.128, 0.868, 17.898], [8.147, 4.264, 22.051], [4.014, 6.007, 22.334], [7.817, 2.51, 23.862], [9.265, 6.013, 22.347], [1.426, 4.262, 23.441], [3.083, 6.118, 18.629], [5.43, 0.752, 21.856], [6.88, 2.444, 19.991], [5.379, 6.001, 23.813], [5.819, 7.79, 19.704], [8.659, 5.742, 16.441], [0.488, 7.776, 19.762], [8.315, 6.016, 18.454], [5.375, 2.508, 23.81], [9.671, 7.668, 18.248], [4.392, 7.754, 18.284], [1.432, 7.763, 23.451], [1.427, 0.762, 23.445], [4.299, 5.971, 20.24], [4.016, 9.509, 22.339], [7.822, 6.006, 23.872], [9.26, 2.513, 22.337], [5.744, 9.786, 15.148], [0.132, 9.521, 23.832], [4.011, 2.509, 22.333], [4.384, 4.559, 18.087], [6.787, 5.957, 19.845], [1.633, 9.566, 20.005], [8.325, 2.509, 18.632], [9.605, 4.166, 18.278], [6.672, 4.257, 23.439], [5.641, 0.753, 19.709], [9.269, 9.513, 22.351], [2.901, 7.761, 22.056], [5.602, 4.186, 19.708], [4.591, 2.407, 16.431], [9.559, 5.985, 20.173], [9.084, 2.006, 12.537], [7.073, 2.404, 13.023], [1.898, 7.781, 18.188], [1.985, 0.569, 14.433], [3.999, 7.898, 14.41], [5.493, 4.248, 13.688], [9.158, 9.513, 16.329], [6.869, 9.586, 19.791], [5.668, 5.894, 12.013], [6.932, 2.296, 15.265], [6.67, 7.264, 14.955], [2.766, 2.687, 17.63], [7.018, 4.096, 18.041], [3.429, 5.48, 12.776], [2.111, 7.095, 13.762], [5.703, 4.254, 16.125], [0.462, 6.547, 15.072], [0.483, 0.603, 16.047], [8.87, 7.57, 15.324], [0.208, 4.748, 16.294]]}, "structure_after_r2SCAN": {"cell_angstrom": [10.5, 10.5, 29.0], "elements": "O Si O O O O O O Si Si O O O Si O O O Si O O Si O O O Si Si O Si Si Si Si O O O O O O Si Si O Si O Si O O O O O Si Si O O O Si O O O Si O O Si O Si O O Si Si O O O O O Hf O O O Hf O O O O O O O O O Hf O Hf O O O O O O O Hf O O O O O Hf O Hf O O O Hf O Hf Hf Hf O O O Hf O Hf Hf O O O Hf Hf O Hf O Hf O O Hf O O O Hf O Hf Hf Hf O Hf O O O Eu O O O O O O Eu O O Eu O O Eu Eu O Eu Eu Eu", "tags": "11000011000111110101000110110001100010001001010111000100100101010110100021211122221122221212212211122111121222221212111121122122212211111212211111111111111111111111", "positions_angstrom": [[7.676, 4.509, 11.897], [0.835, 1.208, 9.224], [7.84, 9.416, 5.594], [8.157, 5.403, 7.383], [1.144, 0.239, 5.841], [3.814, 4.537, 5.581], [6.761, 8.939, 10.323], [6.91, 0.939, 9.575], [5.002, 1.686, 6.116], [2.759, 5.348, 6.544], [5.724, 2.92, 5.371], [2.765, 3.088, 13.907], [4.559, 10.324, 9.876], [3.772, 1.134, 10.442], [8.391, 8.781, 12.368], [5.845, 7.948, 12.55], [7.448, 3.324, 8.892], [9.124, 5.002, 11.386], [1.737, 1.59, 7.963], [3.718, 1.437, 12.043], [8.158, 5.497, 5.756], [0.932, 2.723, 5.643], [3.029, 6.828, 5.962], [9.23, 5.01, 9.762], [9.766, 8.152, 11.694], [9.995, 9.21, 8.646], [9.894, 8.546, 10.125], [10.354, 2.436, 11.681], [6.322, 9.556, 6.16], [4.019, 7.942, 6.578], [8.679, 4.283, 8.434], [5.276, 5.634, 9.908], [9.419, 6.528, 11.912], [1.177, 5.092, 6.443], [6.14, 9.698, 7.778], [0.122, 8.522, 5.598], [1.035, 1.76, 12.542], [4.744, 5.787, 8.44], [5.435, 4.437, 5.825], [9.903, 0.354, 8.696], [5.649, 7.752, 14.284], [5.652, 0.36, 5.5], [0.051, 3.935, 6.221], [5.017, -0.256, 17.15], [9.838, 3.474, 7.615], [4.857, 2.416, 10.036], [8.956, 8.503, 7.634], [2.189, 0.758, 10.11], [2.539, 1.577, 13.186], [6.183, 2.287, 9.011], [4.578, 7.365, 8.015], [5.369, 8.294, 5.746], [9.338, 4.465, 5.267], [6.841, 9.141, 11.963], [8.583, 6.984, 5.356], [2.973, 9.179, 6.488], [0.224, 2.407, 10.087], [1.333, 9.26, 6.445], [5.412, 1.902, 7.662], [10.286, 4.052, 12.039], [9.041, 8.372, 6.012], [6.362, 0.047, 12.492], [1.845, 1.586, 6.343], [4.061, 4.913, 15.317], [5.596, 4.886, 7.387], [3.877, 4.321, 13.829], [6.083, 10.04, 9.352], [3.397, 1.702, 5.934], [0.538, 8.491, 12.627], [3.217, 5.222, 8.127], [0.969, 8.95, 8.001], [6.674, 5.241, 5.126], [7.342, 7.02, 22.577], [2.227, -0.361, 17.01], [0.798, 5.281, 22.951], [2.144, 1.785, 18.715], [8.989, 8.652, 17.619], [0.858, 1.906, 15.688], [3.24, 8.777, 22.998], [6.045, 8.769, 22.947], [3.559, 3.522, 21.174], [0.839, 3.533, 20.988], [4.911, 8.793, 19.32], [10.219, 1.789, 19.388], [3.241, 5.272, 22.992], [8.815, 0.023, 21.186], [7.341, 0.02, 22.574], [8.487, 8.774, 23.004], [1.108, 3.55, 18.89], [0.846, 0.024, 20.991], [7.725, 6.987, 17.242], [0.791, 1.784, 22.942], [3.564, 0.022, 21.183], [4.998, 1.729, 19.321], [6.096, 7.014, 20.989], [8.817, 7.027, 21.193], [6.33, 0.393, 15.545], [2.125, 3.941, 17.054], [10.088, 0.076, 17.504], [6.088, 3.519, 20.981], [3.235, 1.776, 22.993], [10.219, 8.723, 19.285], [1.123, 0.032, 18.877], [2.26, 5.279, 19.121], [3.644, 8.696, 17.674], [0.847, 7.038, 20.998], [7.55, 0.323, 17.128], [8.811, 3.528, 21.181], [4.679, 5.271, 21.464], [8.482, 1.774, 22.992], [9.929, 5.277, 21.477], [2.091, 3.526, 22.571], [3.644, 5.334, 17.566], [6.094, 0.016, 20.986], [7.503, 1.705, 19.265], [6.044, 5.265, 22.943], [6.315, 7.038, 18.835], [8.812, 4.944, 15.643], [1.106, 7.002, 18.89], [8.84, 5.265, 17.738], [6.04, 1.772, 22.94], [10.181, 6.901, 17.436], [4.942, 7.026, 17.366], [2.097, 7.027, 22.581], [2.092, 0.026, 22.576], [4.88, 5.304, 19.313], [4.68, 8.773, 21.47], [8.487, 5.27, 23.002], [9.924, 1.777, 21.468], [6.5, 8.984, 14.883], [0.797, 8.785, 22.962], [4.675, 1.773, 21.463], [4.933, 3.689, 17.371], [7.377, 5.262, 19.098], [2.255, 8.794, 19.154], [8.875, 1.799, 17.88], [10.082, 3.514, 17.496], [7.337, 3.521, 22.569], [6.189, 0.065, 18.876], [9.933, 8.777, 21.482], [3.565, 7.025, 21.186], [6.171, 3.453, 18.936], [4.999, 1.835, 15.383], [10.201, 5.262, 19.352], [8.972, 1.734, 11.96], [6.956, 2.138, 12.528], [2.435, 7.057, 17.271], [2.545, 0.347, 14.169], [4.066, 7.834, 14.584], [5.363, 3.799, 13.28], [9.45, 8.814, 15.636], [7.412, 8.855, 18.911], [5.758, 5.674, 11.984], [7.46, 1.879, 14.66], [6.482, 6.323, 14.34], [3.131, 1.873, 16.605], [7.567, 3.392, 17.385], [3.478, 5.488, 12.753], [2.229, 7.209, 13.546], [6.334, 3.881, 15.511], [0.612, 6.138, 14.463], [0.649, -0.181, 15.367], [8.953, 6.927, 14.668], [0.496, 4.066, 15.429]]}, "run_times": ["melt and quench of 2 cells with the learned potential PET-MAD, 64 runs (164 atoms): 2,331 to 5,099 s each on 4 vCPUs (AMD EPYC, Intel Xeon).", "r²SCAN relaxation in VASP, 128 runs (164 atoms): 930 to 4,250 s each on 16 vCPUs (AMD EPYC, Intel Xeon).", "HSE06 single point in VASP, 4 runs (164 atoms): 1,273 to 1,551 s each on 16 vCPUs (AMD EPYC)."]}